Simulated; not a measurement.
{"formula": "C4H8Cd3N6O10S2", "space_group": "P2_1/c", "property": "band gap", "method": {"name": "HSE06, without phonons or spin–orbit coupling, but for the values that name the coupling", "program": "dft", "known_error": "In our tests on crystals other than halides to which it gave 4 to 6 eV, HSE06 missed 14 measured band gaps by 0.4 eV on average, nearly always too narrow, and 28 edges of absorption by as much, either way."}, "notes": ["Coordinates of k are in the reciprocal axes of the conventional cell."], "values": {"band_gap_eV": 5.97, "gap_type": "indirect", "valence_top_at": "zone-boundary point k = (0.5, 0, 0)", "conduction_bottom_at": "Γ", "least_direct_gap_eV": 6.06, "least_direct_gap_at": "Γ", "band_gap_with_spin_orbit_eV": 5.97}, "structure": {"cell": {"a": 9.725, "b": 6.344, "c": 12.956, "beta": 110.2}, "sites": [["Cd", "2a", 0, 0, 0], ["Cd", "4e", 0.3541, 0.2513, 0.6986], ["C", "4e", 0.1705, 0.2023, 0.8523], ["C", "4e", 0.3892, 0.2475, 0.9587], ["O", "4e", 0.0791, 0.693, 0.9371], ["O", "4e", 0.1615, 0.5597, 0.6758], ["O", "4e", 0.2505, 0.5891, 0.1572], ["O", "4e", 0.284, 0.7315, 0.339], ["O", "4e", 0.4189, 0.6196, 0.7298], ["N", "4e", 0.1686, 0.1826, 0.953], ["N", "4e", 0.3058, 0.2435, 0.8519], ["N", "4e", 0.31, 0.2113, 0.0219], ["H", "4e", 0.0749, 0.1841, 0.7793], ["H", "4e", 0.1327, 0.6202, 1.0055], ["H", "4e", 0.1513, 0.7169, 0.9008], ["H", "4e", 0.5062, 0.2257, 0.4909], ["S", "4e", 0.2766, 0.7198, 0.7272]], "relaxed_in": "r²SCAN+rVV10", "starting_structure": "a measured one from the Crystallography Open Database"}, "ground_state": {"method": "r²SCAN+rVV10", "program": "dft", "energy_above_hull_meV_per_atom": 163, "band_gap_eV": 4.89, "magnetic_order": "none"}, "notes_on_the_results": {"notes": ["Spin–orbit coupling doesn't change the gap in r²SCAN on this structure, and so is taken not to change HSE06's."]}, "run_times": {"this_property": ["HSE06 single point with band energies (66 atoms, 9 k-points, bands at 7 k-points): 58 s on 16 vCPUs (AMD EPYC).", "r²SCAN single point, 2 runs (66 atoms): 11 s (12 k-points) and 19 s (50 k-points) on 16 vCPUs (AMD EPYC).", "r²SCAN single point with band energies, 2 runs (66 atoms, 12 k-points): 22 s (bands at 25 k-points) and 33 s (bands at 45 k-points) on 16 vCPUs (AMD EPYC).", "r²SCAN+SOC single point with band energies (66 atoms, 12 k-points, with a search for the band edges over many further k-points): 51 s on 16 vCPUs (AMD EPYC).", "Together these used 52 vCPU-minutes.", "Of these, the runs added for a study of the band edges with spin–orbit coupling (methods run: r²SCAN, r²SCAN+SOC) used 36 vCPU-minutes.", "A calculation may also rest on runs that weren't added for it."]}}